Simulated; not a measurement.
{"formula": "ThZrGe2O8", "space_group": "I-4m2", "property": "effective masses", "method": {"name": "r²SCAN without spin–orbit coupling or phonons, as the bare bands' conductivity masses, averaged over each edge's carriers at 300 K", "program": "The DFT code and BoltzTraP2 26.3.1", "known_error": "We have no test on the bands of thorium, whose masses depend strongly on the functional."}, "notes": ["A carrier's mass is the harmonic mean over directions.", "The distance to the next band is the least at one k-point, among the states within 0.1 eV of the edge.", "In reality an actinide's 5f bands are much changed by spin–orbit coupling and by correlation, which are left out, so the figures for any edge that is made of them are only a rough guide.", "Coordinates of k are in the reciprocal axes of the conventional cell.", "The remaining notes are on the crystal's structure and ground state.", "The gap in r²SCAN is typically 20 to 30% too narrow, by our tests.", "With spin–orbit coupling a gap in r²SCAN is usually too narrow, so it needn't be nearer the real one than the gap without."], "structure": {"cell": {"a": 7.009, "c": 6.386}, "sites": [["Th", "2a", 0, 0, 0], ["Zr", "2c", 0, 0.5, 0.25], ["Ge", "2b", 0, 0, 0.5], ["Ge", "2d", 0, 0.5, 0.75], ["O", "8i", 0.1937, 0, 0.6759], ["O", "8i", 0.3246, 0, 0.0561]], "relaxed_in": "r²SCAN", "starting_structure": "a calculated one from the Alexandria database"}, "values": {"electron_mass_mₑ": 0.56, "electron_masses_by_direction_mₑ": {"in the ab plane": 0.58, "along c": 0.54}, "electron_density_of_states_mass_mₑ": 0.53, "effective_density_of_conduction_states_at_300_K_per_cm3": 9.7e+18, "conduction_bottom_at": "Γ", "distance_to_the_next_conduction_band_eV": 0.44, "hole_mass_mₑ": 1.1, "hole_masses_by_direction_mₑ": {"in the ab plane": 0.74, "along c": 12}, "hole_density_of_states_mass_mₑ": 6.4, "effective_density_of_valence_states_at_300_K_per_cm3": 4e+20, "valence_top_at": "zone-boundary point k = (1, 0, 0)", "distance_to_the_next_valence_band_eV": 0.0}, "ground_state": {"method": "r²SCAN", "program": "dft", "energy_above_hull_meV_per_atom": 58, "magnetic_order": "none"}, "notes_on_the_results": {"notes": ["Two bands meet at the valence top, to within 5 meV."]}, "run_times": {"this_property": ["r²SCAN single point with band energies, 2 runs (12 atoms, 4×4×4 k-mesh): 10 s (bands at 1 k-point) and 20 s (bands at 40 k-points) on 4 vCPUs (Intel Xeon).", "r²SCAN single point with band energies, 5 runs (12 atoms, 4×4×4 k-mesh): from 16 s (bands at 251 k-points) to 27 s (bands at 242 k-points) on 16 vCPUs (Intel Xeon), summing to 1.7 min.", "BoltzTraP2, band interpolation and Boltzmann transport (12 atoms, 6 bands, 741 irreducible k-points): 23 s on 4 vCPUs (AMD EPYC).", "Together these used 31 vCPU-minutes."]}}